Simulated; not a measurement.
{"formula": "Ag2B2SeS3", "space_group": "C2", "property": "point defect", "of": {"defect": "F on Se's site"}, "method": {"name": "r²SCAN supercell at one k-point, searched from several starting structures in PBEsol, corrected for its size, and set against HSE06's band edges", "program": "VASP 6.6.1, with our DFT code for the band edges and the permittivity, and pydefect 0.10.1 for the correction"}, "notes": ["Charges from +1 to −1 were calculated, in a supercell of 48 atoms whose images lie 9.8 Å apart. There, at one mean-value k-point, away from Γ, VASP relaxed ten defect structures with PBEsol, and then, with r²SCAN, the best at each charge that the defect held. A relaxation stops, often at its first step in the second functional, once it is predicted to gain under 4 meV more in the first or 8 meV in the second, and that gain is counted. One that runs out of steps may have up to 50 meV left. The size correction (after Kumagai and Oba) uses a static permittivity of 9.3 to 10.5 by axis.", "The remaining notes are on the crystal's structure and ground state.", "r²SCAN puts Cu's and Ag's filled d levels too high, so such a compound's gap is typically 0.6 to 1.1 eV too narrow, and can close."], "caution": "Some of these results are doubtful; see the notes after them.", "values": {"host_band_gap_eV": 2.75, "stable_charges": [1, 0, -1], "transition_levels": [{"charges": "+1/0", "above_valence_band_eV": 1.46, "below_conduction_band_eV": 1.29}, {"charges": "0/-1", "above_valence_band_eV": 1.67, "below_conduction_band_eV": 1.08}], "formation_energy_with_fermi_level_at_valence_band_top_eV": {"+1": -0.32, "0": 1.14, "-1": 2.8}, "formation_energy_with_fermi_level_in_mid_gap_eV": 1.05, "growth_for_these_energies": {"favours_the_defect": "most", "chemical_potentials_from_elements_at_0_K_eV": {"F": -3.82, "Se": -0.4}, "in_equilibrium_with": ["the phases into which the crystal would decompose, in its place", "elemental Ag", "solid Ag₂Se from the Materials Project", "solid B₂S₃ from our own calculations", "solid BF₃ from the Materials Project", "solid AgBS₂ (structure by analogy)"]}, "unpaired_electrons": {"+1": 0, "0": 1, "-1": 0}, "capture_of_a_carrier": {"charge_before": 0, "captures": "hole", "zero_phonon_line_eV": 1.46, "relaxation_energy_eV": 0.52, "mean_phonon_energy_meV": 32, "huang_rhys_factor": null, "classical_barrier_to_nonradiative_capture_eV": 0.41, "emission_peak_if_radiative_eV": 0.93, "emission_width_at_300_K_eV": 0.41}}, "structure": {"cell": {"a": 10.075, "b": 5.472, "c": 5.699, "beta": 121.21}, "sites": [["Ag", "4c", 0.1391, 0, 0.8991], ["B", "4c", 0.1289, 0.463, 0.3893], ["Se", "2a", 0, 0.6348, 0], ["S", "2b", 0, 0.296, 0.5], ["S", "4c", 0.2593, 0.2235, 0.3529]], "relaxed_in": "r²SCAN", "starting_structure": "a guess, made by putting other elements into a known structure and scaling its cell"}, "ground_state": {"method": "r²SCAN", "program": "our DFT code", "energy_above_hull_meV_per_atom": 83, "magnetic_order": "none"}, "notes_on_the_results": {"notes": ["Aligned by the mean electrostatic potential, HSE06's valence-band top lies 0.46 eV below r²SCAN's, and its conduction-band bottom 0.12 eV above r²SCAN's, whose gap is 2.17 eV with the supercell's settings. Unless it is said below, a deep level stays put while those edges move, so its depth changes by that edge's shift.", "At a charge of +1, it has 1 B at 1.39 Å and 1 Ag at 2.79 Å, where Se had 2 B at 2.12 Å and 2 Ag at 2.67 Å (of which 1 Ag is now 3.08 Å away and 1 B is now 3.45 Å away), and lies 0.8 Å off the site, and one B atom has moved 0.7 Å away from the defect's site. At a charge of 0, with one unpaired electron and 54% of the atoms' spin on one B and one Ag, it has 1 B at 1.40 Å and 2 Ag at 2.66 to 2.82 Å, where Se had 2 B at 2.12 Å and 2 Ag at 2.67 Å (of which 1 B is now 3.65 Å away), and lies 0.8 Å off the site, and one S atom has moved 0.9 Å towards the defect's site. At a charge of −1, it has 1 B at 1.39 Å and 2 Ag at 2.68 to 2.85 Å, where Se had 2 B at 2.12 Å and 2 Ag at 2.67 Å (of which 1 B is now 3.76 Å away), and lies 0.9 Å off the site, and one S atom has moved 1.2 Å towards the defect's site.", "These energies put the crystal 83 meV per atom above its competing phases of other formulas, so it is taken as level with them, which narrows the chemical potentials' range or fixes them.", "At a charge of 0 the defect can capture a hole from the valence-band top, which frees 1.46 eV. The atoms then move, by 7.6 amu^½ Å in mass-weighted distance, and give 0.52 eV to phonons, so the emission peaks at 0.93 eV. Of that relaxation, 0.03 eV is the correction for the cell's size, mostly for the ions' polarisation beyond it. The motion and its forces are only those within the cell. By the forces that set off that motion, the phonons' mean energy is 32 meV, and so the Huang–Rhys factor is 16. That makes the band 0.31 eV wide at half its height in the cold, and 0.41 eV at 300 K. The two states' parabolas cross 0.41 eV up, which is the classical barrier to capture without light. Any error in HSE06's gap passes into these energies. Stiff modes rule the phonons' mean energy, and far softer ones the atoms' motion, so that Huang–Rhys factor can't be trusted. In our tests in GaN, this method's emission peaks were 0.15 to 0.9 eV too low.", "F₂ is taken as no richer than at 1000 K and 1 bar, and all else is at 0 K. With the Fermi level less than 0.32 eV above the valence-band top its energy is below zero, so it would form until it had pushed the Fermi level back. No growth is in equilibrium with so unstable a crystal. Its own atoms' chemical potentials are on average 0.08 eV higher than those that are used, and one element's may be many times that, which would shift the formation energies, but not the levels.", "The charge 0 is stable by only 0.11 eV, which is within this method's error, so it may not be stable at all. Only the nearest neighbours are listed, so longer bonds may be left out. HSE06 often makes so wide a gap too narrow, by a few tenths of an eV or, in the widest, by over 2 eV, so levels may lie further from one edge or both than is given, and one just inside the true gap may be missed. The edges' error also passes into the formation energies of charged states, and of those with a shallow or localised carrier."], "on_the_method": {"known_error": "Twenty donors' levels were 0.15 eV from measured ones on average, but the seven deeper than 0.1 eV were 0.4 off and the worst 1.4; formation energies were 0.5 eV off for Schottky and Frenkel pairs, nearly all in halides, and a like calculation of neutral oxygen vacancies was 0.8 eV off."}}, "run_times": {"this_property": ["Our DFT code, r²SCAN single point (8 atoms, 72 k-points): 8 s on 4 vCPUs (Intel Xeon).", "Our DFT code, HSE06 single point with band energies (8 atoms, 75 k-points, bands at 6 k-points): 50 s on 16 vCPUs (Intel Xeon).", "Our DFT code, r²SCAN single point with band energies (8 atoms, 135 k-points, bands at 4 k-points): 12 s on 4 vCPUs (Intel Xeon).", "Our DFT code, r²SCAN DFPT Γ-point phonons, permittivity and Born charges with their ground state (8 atoms, 120 k-points, further k-points of its own for the field's response): 37 s on 16 vCPUs (AMD EPYC).", "pydefect, finite-size charge corrections, 11 runs: 2 to 3 s each on 4 vCPUs (Intel Xeon), summing to 23 s.", "Its runs, timed or not, include those on the perfect crystal, and any on an element, but not those behind its hull of competing phases."]}}